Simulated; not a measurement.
{"formula": "CrPtZn2", "space_group": "Fm-3m", "property": "magnetic ground state among collinear orders", "method": {"name": "r²SCAN", "program": "dft", "known_error": "On metals of V to Ni other than oxides and halides in our tests, it told rightly whether a magnet has a net moment or is an antiferromagnet in 82 of 96, made strong magnets' net moments 14% too large on average, and gave moments to 13 of 22 that have no magnetic order. Its competing phases and elements may have used any of our builds. Put on one zero, their energies agreed within 0.13 meV per atom in nine of ten, but about one magnetic run in fifty ended in another state."}, "notes": ["The moments are spins alone, and a site's is that within a sphere whose radius is about 0.4 of its atom's shortest bond.", "The values with spin–orbit coupling rest on a further run, with no atom moved and the spins started along c. All the others leave it out.", "Plain r²SCAN's moments in the antiferromagnetic metals that we tested were about right where the measured ones are large, but 1 to 2 μB too high where those are about 2 μB or less. Plain r²SCAN also gives moments, small or large, to many metals that have no magnetic order."], "caution": "Some of these results are doubtful; see the notes after them.", "values": {"magnetic_order": "antiferromagnetic", "kind_of_order_is_decided_in_this_method": true, "net_moment_μB_per_formula_unit": 0.0, "site_moments_μB": {"Cr": [3.5, -3.5]}, "with_spin_orbit": {"sizes_of_spin_moments_μB": {"Cr": 3.49}}, "without_it_on_the_same_k_points": {"sizes_of_spin_moments_μB": {"Cr": 3.5}}, "list_of_orders": [{"order": "the ground state's order (spins opposed in half of the Cr–Cr pairs at 4.30 Å and all at 6.08 Å)", "energy_meV_per_magnetic_atom": -113}, {"order": "parallel spins", "energy_meV_per_magnetic_atom": 0}, {"order": "spins opposed in 2/3 of the Cr–Cr pairs at 4.30 Å and 1/3 at 6.08 Å", "energy_meV_per_magnetic_atom": 95}, {"order": "spins opposed in 2/3 of the Cr–Cr pairs at 4.30 Å and none at 6.08 Å", "energy_meV_per_magnetic_atom": 218}]}, "structure": {"cell": {"a": 6.093}, "sites": [["Cr", "4a", 0, 0, 0], ["Pt", "4b", 0.5, 0.5, 0.5], ["Zn", "8c", 0.25, 0.25, 0.25]], "relaxed_in": "r²SCAN", "starting_structure": "a calculated one from the Open Quantum Materials Database"}, "ground_state": {"method": "r²SCAN", "program": "dft", "energy_above_hull_meV_per_atom": 0}, "notes_on_the_results": {"notes": ["By their coarse meshes of k-points, the list's energies can be several meV off.", "Spins are opposed in half of the Cr–Cr pairs at 4.31 Å and in all at 6.09 Å. The spins form alternating (111) layers, 3.5 Å apart.", "This is the lowest state found from four collinear starts. The list's distances and energies, per Cr, are from rougher runs with fewer k-points, on the structure relaxed from parallel spins. With the two compared states relaxed and with the full k-points, this state lies 106 meV per Cr below parallel spins.", "In its magnetic order, a distortion strains the crystal by up to 0.3%, which is averaged out in the structure that is given."]}}